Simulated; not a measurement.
{"formula": "Hg5O4Br2", "space_group": "Ibam", "property": "electric field gradients and quadrupole couplings", "method": {"name": "r²SCAN", "program": "dft", "known_error": "These runs use's own PAW data, which differ from the ground state's."}, "notes": ["The gradients are for atoms at rest. Vzz is the tensor's principal value of largest size. A coupling is the size of eQVzz/h, for the isotope's tabulated quadrupole moment Q (Stone, IAEA, INDC(NDS)-0833, 2021). A site's number counts its element's sites in the structure's order.", "Spin–orbit coupling is left out, which can move the gradients at and beside Hg. In our tests it moved some heavy elements' by next to nothing, and Bi's in Bi₂Se₃ by over half."], "caution": "The crystal's structure or ground state is in some doubt; see the notes after the results.", "values": {"sites": {"Hg1": {"Vzz_1e21_V_per_m2": 26.4, "asymmetry": 0.72, "Vzz_axis": "along c", "isotope": "201Hg", "quadrupole_coupling_size_MHz": 247, "highest_NQR_line_MHz": 134}, "Hg2": {"Vzz_1e21_V_per_m2": -56.9, "asymmetry": 0.06, "Vzz_axis": "towards a neighbouring O", "isotope": "201Hg", "quadrupole_coupling_size_MHz": 533, "highest_NQR_line_MHz": 267}, "Hg3": {"Vzz_1e21_V_per_m2": -50.7, "asymmetry": 0.27, "Vzz_axis": "along c (towards a neighbouring O)", "isotope": "201Hg", "quadrupole_coupling_size_MHz": 474, "highest_NQR_line_MHz": 240}, "O": {"Vzz_1e21_V_per_m2": -10.3, "asymmetry": 0.41, "isotope": "17O", "quadrupole_coupling_size_MHz": 6.36, "highest_NQR_line_MHz": 1.85}, "Br": {"Vzz_1e21_V_per_m2": 5.59, "asymmetry": 0.66, "isotope": "79Br", "quadrupole_coupling_size_MHz": 41.7, "highest_NQR_line_MHz": 22.3}}}, "structure": {"cell": {"a": 6.247, "b": 12.058, "c": 11.678}, "sites": [["Hg", "4a", 0, 0, 0.25], ["Hg", "8g", 0, 0.3433, 0.25], ["Hg", "8j", 0.2148, 0.1421, 0], ["O", "16k", 0.2028, 0.1437, 0.178], ["Br", "8j", 0.2313, 0.3924, 0]], "relaxed_in": "r²SCAN", "starting_structure": "a measured one from the Crystallography Open Database"}, "ground_state": {"method": "r²SCAN", "program": "dft", "energy_above_hull_meV_per_atom": 0, "magnetic_order": "none"}, "notes_on_the_results": {"notes": ["We haven't compared a gradient at Hg1, Hg2 and Hg3 with measurement, so the known error doesn't cover it.", "The remaining notes are on the crystal's structure and ground state.", "The ground state's band edges weren't searched for again with spin–orbit coupling, so its gap with that may be too wide.", "In r²SCAN, a gap as narrow as this crystal's is often half the real one, or less."]}, "run_times": {"this_property": ["r²SCAN single point with electric field gradients (22 atoms, 96 k-points): 75 s on 4 vCPUs (Intel Xeon)."]}}